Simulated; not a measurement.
{"formula": "Li2ZrF6", "space_group": "P2_1/c", "property": "electric field gradients and quadrupole couplings", "method": {"name": "r²SCAN", "program": "dft", "known_error": "In our tests on 74 crystals, 83 quadrupole couplings of various elements lay typically 10% from the measured ones, and within 25% four times in five, though small ones can be far off."}, "notes": ["The gradients are for atoms at rest. Vzz is the tensor's principal value of largest size. A coupling is the size of eQVzz/h, for the isotope's tabulated quadrupole moment Q (Stone, IAEA, INDC(NDS)-0833, 2021). A site's number counts its element's sites in the structure's order.", "The remaining notes are on the crystal's structure and ground state.", "The measured crystal that matches it was made under high pressure, and may be only metastable at normal pressure.", "The gap of a halide in r²SCAN is typically 25 to 35% too narrow, by our tests."], "caution": "Some of these results are doubtful; see the notes after them.", "structure": {"cell": {"a": 7.444, "b": 4.904, "c": 10.898, "beta": 107.04}, "sites": [["Li", "4e", 0.0369, 0.0339, 0.1601], ["Li", "4e", 0.4078, 0.0021, 0.8057], ["Zr", "4e", 0.2547, 0.0115, 0.5015], ["F", "4e", 0.0454, 0.7292, 0.0428], ["F", "4e", 0.1024, 0.6343, 0.8237], ["F", "4e", 0.2472, 0.1388, 0.902], ["F", "4e", 0.249, 0.2582, 0.1546], ["F", "4e", 0.3993, 0.7296, 0.1541], ["F", "4e", 0.4549, 0.686, 0.9259]], "relaxed_in": "r²SCAN", "starting_structure": "a measured one from the Crystallography Open Database"}, "values": {"sites": {"Li1": {"Vzz_1e21_V_per_m2": 0.051, "asymmetry": 0.58, "Vzz_axis": "at 37° to its shortest bond (to F)", "isotope": "7Li", "quadrupole_coupling_size_MHz": 0.049, "highest_NQR_line_MHz": 0.026}, "Li2": {"Vzz_1e21_V_per_m2": 0.067, "asymmetry": 0.73, "Vzz_axis": "at 54° to its shortest bond (to F)", "isotope": "7Li", "quadrupole_coupling_size_MHz": 0.065, "highest_NQR_line_MHz": 0.035}, "Zr": {"Vzz_1e21_V_per_m2": -9.59, "asymmetry": 0.62, "isotope": "91Zr", "quadrupole_coupling_size_MHz": 40.8, "highest_NQR_line_MHz": 11.5}, "F1": {"Vzz_1e21_V_per_m2": 4.77, "asymmetry": 0.94}, "F2": {"Vzz_1e21_V_per_m2": 5.3, "asymmetry": 0.75}, "F3": {"Vzz_1e21_V_per_m2": 4.78, "asymmetry": 0.61}, "F4": {"Vzz_1e21_V_per_m2": 4.53, "asymmetry": 0.4}, "F5": {"Vzz_1e21_V_per_m2": 5.36, "asymmetry": 0.74}, "F6": {"Vzz_1e21_V_per_m2": -5.77, "asymmetry": 0.89}}}, "ground_state": {"method": "r²SCAN", "program": "dft", "energy_above_hull_meV_per_atom": 0, "magnetic_order": "none"}, "notes_on_the_results": {"notes": ["Where the asymmetry is near 1, Vzz's sign and axis say little."]}, "run_times": {"this_property": ["r²SCAN single point with electric field gradients (36 atoms, 120 k-points): 16 s on 16 vCPUs (AMD EPYC)."]}}